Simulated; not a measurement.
{"formula": "K2AgSb3O9", "space_group": "Pn-3", "property": "point defect", "of": {"defect": "interstitial H"}, "method": {"name": "HSE06 supercell at one k-point, with the atoms held where r²SCAN left them after a search in PBEsol, and corrected for its size", "program": "VASP 6.6.1, with our DFT code for the band gap and the permittivities, and pydefect 0.10.1 for the correction", "known_error": "Hydrogen's levels were 0.09 eV from measured ones on average in eight semiconductors."}, "notes": ["Only its likeliest places were calculated, so a lower one may have been missed. Only the nearest neighbours are listed, so longer bonds may be left out.", "The remaining notes are on the crystal's structure and ground state.", "r²SCAN puts Cu's and Ag's filled d levels too high, so such a compound's gap is typically 0.8 to 1.5 eV too narrow, and can close.", "With spin–orbit coupling a gap in r²SCAN is usually too narrow, so it needn't be nearer the real one than the gap without."], "caution": "Some of these results are doubtful; see the notes after them.", "values": {"host_band_gap_eV": 2.92, "stable_charges": [1, 0], "transition_levels": [{"charges": "+1/0", "above_valence_band_eV": 2.86, "below_conduction_band_eV": 0.05, "kind": "shallow donor"}]}, "structure": {"origin_choice": 2, "cell": {"a": 9.528}, "sites": [["K", "8e", 0.3976, 0.3976, 0.3976], ["Ag", "4b", 0, 0, 0], ["Sb", "12g", 0.0912, 0.75, 0.25], ["O", "12f", 0.612, 0.25, 0.25], ["O", "24h", 0.0393, 0.0897, 0.7506]], "relaxed_in": "r²SCAN", "starting_structure": "a guess, made by putting other elements into another crystal's structure, and relaxing or resizing it with learned potentials"}, "ground_state": {"method": "r²SCAN", "program": "our DFT code", "energy_above_hull_meV_per_atom": 0, "magnetic_order": "none"}, "notes_on_the_results": {"notes": ["Charges from +1 to −1 were calculated, in a supercell of 60 atoms whose images lie 9.5 Å apart. There, at one mean-value k-point, away from Γ, VASP relaxed 13 defect structures with PBEsol, and then, with r²SCAN, the best at each charge that the defect held. A relaxation stops, often at its first step in the second functional, once it is predicted to gain under 4 meV more in the first or 8 meV in the second, and that gain is counted. One that runs out of steps may have up to 50 meV left. The size correction (after Kumagai and Oba) uses a static permittivity of 9.4.", "VASP then ran HSE06 on three of the defect's structures and on the perfect cell, with the atoms held. Those are the states that were stable in r²SCAN or might become so, and the hybrid hasn't tested any other charge. The valence-band top is the perfect cell's highest level, moved by r²SCAN's step from its k-point to the true top, and the gap of 2.9 eV is HSE06's by our DFT code. These values leave out spin–orbit coupling, which narrows the ground state's gap by 0.10 eV.", "As the Fermi level rises through the gap, the defect's charge goes from +1 to 0. (+1/0) is shallow: no deeper state of its electron was found, and a hydrogen-like model with a calculated band mass of 0.35 free-electron masses binds it by roughly 0.054 eV. No negative state was found to be stable in the gap (though the crossing (+1/−1) lies only 0.03 eV inside the conduction band).", "Counting from the valence-band top, the study from r²SCAN's energies, in the same gap, has (+1/0) shallow, about 0.054 eV from the conduction-band bottom by a hydrogen-like model; (0/−1) at 2.87 eV.", "At a charge of +1, it has 1 O at 0.99 Å.", "In HSE06 some of the charge is in a band at a charge of 0, so that state is left out.", "These further numbers aren't settled. A state at a charge of 0 isn't counted, since some of the charge is in a band. If it is counted, then by HSE06's own states, at +1, 0 and −1, (+1/0) lies 0.25 eV inside the conduction band. The energy of so spread an electron depends on the cell. At its one k-point, the perfect crystal's lowest empty level lies 0.64 eV above the conduction-band bottom, and the electron gains up to 0.15 eV by exchange with itself.", "A shallow level's depth isn't the hybrid's own, since the model takes its mass and permittivity from the study in r²SCAN. HSE06 often makes so wide a gap too narrow, by a few tenths of an eV or, in the widest, by over 2 eV, so levels may lie further from one edge or both than is given, and one just inside the true gap may be missed.", "The remaining notes are on the crystal's structure and ground state.", "The ground state's band edges weren't searched for again with spin–orbit coupling, so its gap with that may be too wide."]}, "run_times": {"this_property": ["Our DFT code, r²SCAN single point (60 atoms, 3×3×3 k-mesh): 11 s on 16 vCPUs (Intel Xeon).", "Our DFT code, HSE06 single point (60 atoms, 2×2×2 k-mesh): 3.0 min on 32 vCPUs (Intel Xeon).", "Our DFT code, r²SCAN single point with band energies (60 atoms, 3×3×3 k-mesh, bands at 4 k-points): 13 s on 16 vCPUs (Intel Xeon).", "Our DFT code, r²SCAN DFPT Γ-point phonons, permittivity and Born charges with their ground state (60 atoms, 3×3×3 k-mesh, further k-points of its own for the field's response): 6.6 min on 16 vCPUs (Intel Xeon).", "pydefect, finite-size charge corrections, 20 runs: 2 to 3 s each on 4 vCPUs, summing to 44 s.", "Its runs, timed or not, include those on the perfect crystal, and the semilocal search for the defect's structures."]}}